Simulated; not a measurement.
{"formula": "Ca3LaRhO6", "space_group": "R-3c", "property": "Seebeck coefficient against doping and temperature", "of": {"carriers": "electrons"}, "method": {"name": "Boltzmann equation at a constant relaxation time, on r²SCAN's bands with spin–orbit coupling", "program": "The DFT code and BoltzTraP2 26.3.1", "known_error": "In our only tests with gaps over 1 eV in r²SCAN, on three oxides and TiCoSb, whose gaps reach 2.2 eV, it fell short of all 14 measured coefficients, typically by a third."}, "notes": ["BoltzTraP2 interpolated the bands from 116 k-points that symmetry leaves distinct, and misses further points near the edges by about 1 meV.", "Each mass is that of one parabolic band with as many electrons and the same conductivity or Seebeck coefficient.", "The values without an axis are for grains of all orientations side by side.", "While one sign of carrier conducts, the coefficient depends on how the relaxation time changes with energy, and not on its length. The second set of values has scattering in proportion to the density of states, which in doped crystals missed measurements by more, nearly always falling short, and sometimes had the wrong sign.", "Doping only moves the Fermi level in the static crystal's bands, which is crude at 10²¹ per cm³. Phonon drag and polarons are left out, and whether the crystal can be so doped or so heated isn't calculated.", "The remaining notes are on the crystal's structure and ground state.", "In our tests on compounds of Rh, Ir, Pd, Pt or Au with oxygen or a halogen, the gap in r²SCAN was typically 30 to 50% narrower than HSE06's, which may itself be too wide."], "caution": "Some of these results are doubtful; see the notes after them.", "values": {"net_doping_per_cm3": [1e+18, 1e+19, 1e+20, 1e+21], "seebeck_coefficient_microvolt_per_K": {"300 K": [-789, -591, -393, -198], "600 K": [-839, -640, -442, -242], "900 K": [-859, -660, -462, -262]}, "seebeck_coefficient_with_scattering_by_density_of_states_microvolt_per_K": {"300 K": [-767, -569, -373, -192], "600 K": [-838, -640, -442, -244], "900 K": [-862, -663, -465, -265]}, "seebeck_coefficient_by_axis_microvolt_per_K": {"a": {"300 K": [-789, -590, -392, -198], "600 K": [-839, -640, -442, -242], "900 K": [-858, -660, -461, -261]}, "c": {"300 K": [-791, -592, -394, -197], "600 K": [-838, -640, -442, -242], "900 K": [-860, -662, -463, -263]}}, "conductivity_over_relaxation_time_1e18_per_ohm_m_s": {"300 K": [0.0066, 0.066, 0.65, 6.3], "600 K": [0.0057, 0.057, 0.57, 5.6], "900 K": [0.005, 0.05, 0.5, 4.9]}, "conductivity_over_relaxation_time_by_axis_1e18_per_ohm_m_s": {"a": {"300 K": [0.0063, 0.063, 0.63, 6.0], "600 K": [0.0055, 0.055, 0.55, 5.3], "900 K": [0.0048, 0.048, 0.48, 4.7]}, "c": {"300 K": [0.0071, 0.071, 0.71, 6.9], "600 K": [0.0062, 0.062, 0.62, 6.0], "900 K": [0.0054, 0.054, 0.54, 5.3]}}, "fermi_level_above_the_conduction_band_bottom_eV": {"300 K": [-0.18, -0.12, -0.06, 0.01], "600 K": [-0.4, -0.28, -0.16, -0.03], "900 K": [-0.64, -0.46, -0.28, -0.09]}, "conductivity_mass_in_electron_masses": {"300 K": [4.3, 4.3, 4.3, 4.5], "600 K": [4.9, 4.9, 4.9, 5.1], "900 K": [5.6, 5.6, 5.6, 5.8]}, "seebeck_mass_in_electron_masses": {"300 K": [9.9, 9.9, 9.9, 9.4], "600 K": [7.2, 7.2, 7.2, 6.9], "900 K": [5.6, 5.6, 5.6, 5.4]}, "highest_power_factor_over_relaxation_time_1e10_W_per_m_K2_s": {"300 K": 25, "600 K": 33, "900 K": 34}, "doping_at_that_power_factor_per_cm3": {"300 K": 1e+21, "600 K": 1e+21, "900 K": 1e+21}, "seebeck_coefficient_at_that_power_factor_microvolt_per_K": {"300 K": -198, "600 K": -242, "900 K": -262}, "gap_of_these_bands_eV": 2.31}, "structure": {"cell": {"a": 9.388, "c": 11.453}, "sites": [["Ca", "18e", 0.3717, 0, 0.25], ["La", "6a", 0, 0, 0.25], ["Rh", "6b", 0, 0, 0], ["O", "36f", 0.0356, 0.1974, 0.3973]], "relaxed_in": "r²SCAN", "starting_structure": "a guess, made by putting other elements into a known structure and scaling its cell"}, "ground_state": {"method": "r²SCAN", "program": "dft", "energy_above_hull_meV_per_atom": 104, "magnetic_order": "none"}, "notes_on_the_results": {"notes": ["The bands have a gap of 2.31 eV, against a gap of 2.32 eV without spin–orbit coupling. r²SCAN puts empty f bands too low and filled ones too high, so these results would be unreliable if the narrow f bands of La lay near a band edge, which this calculation doesn't tell.", "Within 0.3 eV of their bottom, the conduction bands have minima at Γ (one valley), at Γ (one valley, 0.02 eV higher), at a point near k = (0.22, 0, 0.12) (one valley, 0.09 eV higher) and at Γ (one valley, 0.15 eV higher). Here k is in the reciprocal axes of the conventional cell. Valleys with a barrier of under 15 meV between them count as one.", "The highest power factor is sought among the dopings of 10¹⁷ to 10²¹ per cm³ that give the coefficient the carriers' own sign, and leave the Fermi level within 0.5 eV of the gap. At 300, 600 and 900 K it is still rising at one of those limits."]}, "run_times": {"this_property": ["r²SCAN+SOC single point with band energies, 2 runs (22 atoms, 32 k-points): 24 s (bands at 23 k-points) and 2.2 min (bands at 133 k-points) on 16 vCPUs (Intel Xeon).", "BoltzTraP2, band interpolation and Boltzmann transport (22 atoms, 11 bands, 116 irreducible k-points): 3 s on 4 vCPUs (AMD EPYC).", "BoltzTraP2, band interpolation and search for valleys (22 atoms, 11 bands, 116 irreducible k-points): 2 s on 4 vCPUs (AMD EPYC).", "Together these used 42 vCPU-minutes."]}}